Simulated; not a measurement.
{"formula": "Zr5FeSb3", "space_group": "P6_3/mcm", "property": "phonon-limited electrical resistivity", "method": {"name": "An attempt at harmonic phonons and their coupling to each spin's electrons by linear response in PBEsol, without spin–orbit coupling", "program": "dft", "known_error": "It leaves out magnons and disorder of the spins, and in our tests it gave 0.24 to 0.79 times the measured resistivities of seven magnets that are ordered at 300 K, and Fe's current a polarisation of 21%, against 77% measured in a film (arXiv:2412.20531)."}, "notes": ["It's in PBEsol since we don't run r²SCAN's linear response on magnets.", "The remaining notes are on the crystal's structure and ground state.", "r²SCAN puts the magnetic metals Cr, Fe and Co too low in energy beside many of their compounds, so one that has been made can seem unstable, most of all where that element is among its competing phases.", "A non-collinear magnetic order, of which none was calculated, may be lower.", "r²SCAN can give a metal moments that are too large, or that the real one lacks, and can choose the wrong order."], "caution": "The crystal's structure or ground state is in some doubt; see the notes after the results.", "structure": {"cell": {"a": 8.648, "c": 5.8}, "sites": [["Zr", "4d", "1/3", "2/3", 0], ["Zr", "6g", 0.2626, 0, 0.25], ["Fe", "2b", 0, 0, 0], ["Sb", "6g", 0.615, 0, 0.25]], "relaxed_in": "r²SCAN", "starting_structure": "a calculated one from the Materials Project"}, "values": {"resistivity_300K_microohm_cm": null}, "ground_state": {"method": "r²SCAN", "program": "dft", "energy_above_hull_meV_per_atom": 19, "magnetic_order": "antiferromagnetic"}, "notes_on_the_results": {"notes": ["No value is given. PBEsol loses its moments, so the response would be of another state than the ground state's. Either state may be the real one.", "The remaining notes are on the crystal's structure and ground state.", "In its magnetic order, a distortion shifts atoms by up to 0.08 Å, which is averaged out in the structure that is given."]}, "run_times": {"this_property": ["PBEsol single point (36 atoms, 16 k-points, spin-polarised): 89 s on 4 vCPUs (Intel Xeon).", "PBEsol single point, 2 runs (36 atoms, 144 k-points): 88 s and 4.5 min (spin-polarised) on 16 vCPUs (Intel Xeon).", "PBEsol relaxation (36 atoms, 72 k-points, spin-polarised, 13 steps): 13 min on 16 vCPUs (Intel Xeon).", "Together these used 5.3 vCPU-hours."]}}